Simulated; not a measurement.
{"formula": "BiMnFeAmO6", "space_group": "P2_1", "property": "magnetic ordering temperature, exchange couplings and magnons", "method": {"name": "r²SCAN+U (U = 1.7 eV on Mn and 2.5 eV on Fe) fit to collinear orders' energies, with a classical Monte Carlo", "program": "The DFT code and UppASD 6.0.2", "known_error": "On oxides and fluorides with a U it was mostly too low, and came within a quarter of the measured ordering temperature for 7 of 9 in our first test but only 1 of 11 in a second, where it gave 0.1 to 2 times the measured one, and it was far too high for a ferromagnetic iodide."}, "notes": ["The couplings are from the energies of collinear orders, with the relaxed crystal held. 25 runs were made, in cells of up to 40 atoms. The k-meshes have 48 to 90 points.", "The Curie–Weiss temperature is much rougher than an ordering temperature, and can have the wrong sign where couplings compete.", "With a U the couplings and magnons may still be too strong. Classical spins order too low, which can hide that in the temperature.", "The remaining notes are on the crystal's structure and ground state.", "Nearly all the compounds of Am from which the hull is built are copies of like elements' compounds, so a missing competing phase is likelier than usual.", "A partly filled 5f shell has several states in r²SCAN, and a calculation can end in one that is up to 0.1 eV per atom above the lowest, with another gap and another ranking of the magnetic orders. In our tests against measurement, r²SCAN bound trivalent americium too weakly, by about 0.8 eV for each Am atom, and tetravalent by 0.4. So it can make americium divalent where it really isn't.", "The ground state's moments on americium are the spins alone, without the orbital moments that spin–orbit coupling brings. In trivalent americium, the usual kind, the orbital moment cancels the spin, so americium may really have no moment.", "r²SCAN puts the filled 5f levels of americium too high and the empty ones too low, so the real gap may be much wider than r²SCAN's, as it was by 1.5 to 2 eV in our tests of three dioxides.", "With spin–orbit coupling a gap in r²SCAN+U is usually too narrow, so it needn't be nearer the real one than the gap without.", "r²SCAN+U can choose the wrong magnetic order, or give one to a crystal that really has none."], "caution": "The crystal's structure or ground state is in some doubt; see the notes after the results.", "structure": {"cell": {"a": 5.429, "b": 5.668, "c": 7.644, "beta": 89.22}, "sites": [["Bi", "2a", 0.2452, 0, 0.0009], ["Mn", "2a", 0.2519, 0.447, 0.2532], ["Fe", "2a", 0.248, 0.4468, 0.7501], ["Am", "2a", 0.2601, 0.8951, 0.5003], ["O", "2a", 0.0438, 0.7693, 0.787], ["O", "2a", 0.0788, 0.7403, 0.2135], ["O", "2a", 0.1676, 0.4686, 0.4952], ["O", "2a", 0.3424, 0.422, 0.0065], ["O", "2a", 0.4326, 0.16, 0.2933], ["O", "2a", 0.4568, 0.1286, 0.7072]], "relaxed_in": "r²SCAN+U (U = 1.7 eV on Mn and 2.5 eV on Fe)", "starting_structure": "a guess, made by putting other elements into another crystal's structure, with its cell estimated from like compounds, by learned potentials and a fit to DFT's volumes"}, "values": {"curie_temperature_K": null}, "ground_state": {"method": "r²SCAN+U", "program": "dft", "energy_above_hull_meV_per_atom": 82, "magnetic_order": "ferrimagnetic"}, "notes_on_the_results": {"notes": ["Because of the f moments of Am, none of the figures below is given as a value.", "They are fitted to E = −Σ J e·e over pairs of unit vectors, so a positive J favours parallel spins. There are 16 couplings, out to 4.0 Å, which take in those of longer bonds. Of the couplings, 5 are too small to tell from none, and taken as none. The fit misses the energies by 1.2 meV per spin, where those energies span 52 meV per spin. So large a misfit could hide weak couplings that matter, so the results are rough. The spins are Mn 3.0, Fe 4.0 and Am 6.0 μB, by the orders' net moments. Spin–orbit coupling is left out, and the functional describes the f moments of Am badly, so what follows may be far from the truth.", "The chief couplings in meV, each with the first atom's number of such neighbours and how their spins lie: Mn–Am −5.3 (1 at 3.17 Å, opposed), +2.4 (1 at 3.29 Å, opposed), +5.5 (1 at 3.65 Å, opposed); Fe–Am −9.4 (1 at 3.18 Å, opposed), +2.5 (1 at 3.28 Å, opposed), −6.6 (1 at 3.39 Å, opposed); Mn–Fe +14.5 (1 at 3.80 Å, parallel), +13.1 (1 at 3.85 Å, parallel), +15.0 (1 at 3.92 Å, parallel), +13.6 (1 at 3.92 Å, parallel), +7.8 (1 at 3.92 Å, parallel).", "All of one atom's couplings add up to: Mn +61.3, Fe +77.5, Am +10.8 meV. In such a sum each counts as positive where it favours this order. In the model, parallel spins lie 7.2 meV per spin above this order, with the structure held.", "In the model this order is stable against every small turn, so no spiral, canting or other order lies lower.", "In a classical Monte Carlo (UppASD) it orders at 163 K, against 251 K in mean field. Near its ordering temperature its more weakly coupled spins have lost most of their order, which loosens the ties among the rest. So that temperature is from a second Monte Carlo, on a larger sample that is shaped for the stiffness left there. It is only an estimate, and may be the temperature at which the order spreads across one of that sample's layers. The Curie–Weiss temperature is +63 K for these classical spins. In a ferrimagnet the Curie–Weiss temperature describes only the susceptibility far above the transition, and says little about the transition itself.", "Magnons, by UppASD's linear spin-wave theory without anisotropy: their band is 77 meV wide, and the long waves' energy doesn't go as the square of their wavevector, so no stiffness is given for them.", "With the same couplings, quantum spins that all had one S would have mean-field and Curie–Weiss temperatures (S + 1)/S times as large as these classical ones. But the model's moments differ in size, and if the real spins do too, no such factor holds.", "The remaining notes are on the crystal's structure and ground state.", "Against the structure on which the magnetic orders were first compared, the lowest one's relaxation strains the crystal by up to 2.3% and shifts atoms by up to 0.05 Å."]}, "run_times": {"this_property": ["r²SCAN+U single point, 25 runs (spin-polarised): from 83 s (40 atoms, 48 k-points) to 8.1 min (40 atoms, 50 k-points) on 16 vCPUs, summing to 88 min.", "UppASD, classical Heisenberg Monte Carlo temperature scan with the model's ground state and spin waves (6 spins and 22 couplings per cell, supercells of some thousands of spins): 18 s on 16 vCPUs (AMD EPYC).", "UppASD, classical Heisenberg Monte Carlo temperature scan on a larger sample (a supercell of some tens of thousands of spins): 2.5 min on 16 vCPUs (AMD EPYC).", "Together these used 24 vCPU-hours."]}}